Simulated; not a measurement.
{"formula": "CsSrCrF6", "space_group": "Imma", "property": "magnetic ground state among collinear orders", "method": {"name": "r²SCAN+U (U = 1 eV on Cr)", "program": "dft", "known_error": "On oxides and halides with a U in our tests, it told rightly whether a magnet has a net moment or is an antiferromagnet in 158 of 184, missed measured ordered moments by 0.3 μB on average, and gave an order to 10 of 11 that really have none. Its competing phases and elements may have used any of our builds. Put on one zero, their energies agreed within 0.13 meV per atom in nine of ten, but about one magnetic run in fifty ended in another state."}, "notes": ["The moments are spins alone, and a site's is that within a sphere whose radius is about 0.4 of its atom's shortest bond.", "In our tests on five chlorides and bromides, the gap in r²SCAN with a U was up to 1.5 eV too narrow. We have tested no fluoride, whose gap may be several eV too narrow."], "caution": "Some of these results are doubtful; see the notes after them.", "structure": {"cell": {"a": 7.473, "b": 8.133, "c": 10.342}, "sites": [["Cs", "4e", 0, 0.25, 0.6001], ["Sr", "4a", 0, 0, 0], ["Cr", "4c", 0.25, 0.25, 0.25], ["F", "4e", 0, 0.25, 0.1983], ["F", "4e", 0, 0.25, 0.8863], ["F", "16j", 0.2234, 0.0846, 0.3782]], "relaxed_in": "r²SCAN+U (U = 1 eV on Cr)", "starting_structure": "a calculated one from the Alexandria database"}, "values": {"magnetic_order": "antiferromagnetic", "kind_of_order_is_decided_in_this_method": true, "net_moment_μB_per_formula_unit": 0.0, "site_moments_μB": {"Cr": [2.39, -2.39]}, "list_of_orders": [{"order": "the ground state's order (spins opposed in all of the Cr–Cr pairs at 3.74 Å and all at 6.58 Å)", "energy_meV_per_magnetic_atom": -0.9}, {"order": "spins opposed in all of the Cr–Cr pairs at 3.74 Å and half at 6.58 Å", "energy_meV_per_magnetic_atom": -0.9}, {"order": "spins opposed in all of the Cr–Cr pairs at 3.74 Å and none at 6.58 Å", "energy_meV_per_magnetic_atom": -0.9}, {"order": "spins opposed in half of the Cr–Cr pairs at 3.74 Å and half at 6.58 Å", "energy_meV_per_magnetic_atom": -0.4}, {"order": "parallel spins", "energy_meV_per_magnetic_atom": 0}]}, "ground_state": {"method": "r²SCAN+U", "program": "dft", "energy_above_hull_meV_per_atom": 18}, "notes_on_the_results": {"notes": ["By their coarse meshes of k-points, the list's energies can be several meV off.", "The lowest orders that were compared lie within 1 meV per magnetic atom of each other, so in this method the crystal would order only below about 10 K, if at all, unless other pairs of spins couple more strongly.", "Spins are opposed in all of the Cr–Cr pairs at 3.74 Å. The spins form alternating (101) layers, 3.0 Å apart. The pairs that F bridges at over 140° are Cr–F–Cr at 3.74 Å (148°), all opposed.", "This is the lowest state found from eight collinear starts. The list's distances and energies, per Cr, are from rougher runs with fewer k-points, on the structure relaxed from parallel spins. With the full k-points, and relaxed only where that promised a gain, this state lies 0.9 meV per Cr below parallel spins. Relaxing this order promised next to no gain, so its structure is the one to which the parallel start relaxed. The list leaves out further states, from 0.0 up."]}}